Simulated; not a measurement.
{"formula": "BaRu2BP", "space_group": "I4mm", "property": "optical response and colour of a metal", "method": {"name": "r²SCAN", "program": "dft", "known_error": "In our tests on 21 metals, its reflectance near 633 nm missed the measured one by 4 percentage points in the median, but by 19 to 28 in copper, TiN and AuAl₂, and in an earlier test by 38 in VN."}, "notes": ["The spectrum is that of independent particles, without local fields or spin–orbit coupling. The free electrons' damping isn't calculated, but taken as 0.1 eV. The transitions between bands are smeared by 0.1 eV, and their lifetimes, which would smooth peaks and dips, are left out.", "A reflectance is a flat surface's at normal incidence, and the colour is that of its mirror reflection in daylight. They and ε are means over polarisations. The film is free-standing and has that mean ε, and the sunlight is AM1.5G. The sphere is far smaller than the wavelength, and a value for a range is a mean over photon energy.", "The lowest plasmon is taken as the first energy at which ε₁ rises through zero with an ε₂ under 2, or under 5 if that zero is sharp. The strongest peak of energy loss can lie far higher. Over 8 eV ε₁ often grazes zero, so the plasmon can be many eV wide, and another zero could have counted. Its energy hasn't been tested against measurement."], "values": {"unscreened_plasma_energy_of_free_electrons_eV": 2.67, "least_unscreened_plasma_energy_over_polarisations_eV": 2.05, "polarisation_of_plasmon_and_onset": "across c", "lowest_plasmon_eV": 12.63, "interband_onset_eV": null, "reflectance_percent": {"450 nm": 39, "550 nm": 37, "633 nm": 39, "650 nm": 39}, "permittivity_at_633_nm": {"ε1": 5.3, "ε2": 11}, "interband_ε2": {"0.5 eV": 8.8, "0.75 eV": 9.7, "1 eV": 15, "1.25 eV": 27, "1.5 eV": 15, "2 eV": 11, "3 eV": 10, "5 eV": 5.1}, "colour_CIELAB": {"L*": 68, "a*": 1, "b*": -1, "C*": 1}, "sunlight_absorbed_by_an_opaque_piece_percent": 57, "daylight_through_a_10_nm_film_percent": 38, "width_of_hyperbolic_range_eV": 0.0, "absorption_of_a_small_sphere_in_water_um2_per_um3": {"400 to 700 nm": 15, "700 to 1350 nm": 6.3}, "mean_interband_ε2_from_800_to_2500_nm": 16}, "structure": {"cell": {"a": 4.039, "c": 11.544}, "sites": [["Ba", "2a", 0, 0, 0], ["Ru", "4b", 0, 0.5, 0.2416], ["B", "2a", 0, 0, 0.6856], ["P", "2a", 0, 0, 0.3343]], "relaxed_in": "r²SCAN", "starting_structure": "a calculated one from the Open Quantum Materials Database"}, "ground_state": {"method": "r²SCAN", "program": "dft", "energy_above_hull_meV_per_atom": 0, "magnetic_order": "none"}, "notes_on_the_results": {"notes": ["The free electrons' plasma energy is 2.67 eV (2.9 across c and 2.0 along c). The plasmon is given for light polarised across c, where the crystal conducts best. That polarisation's ε₁ first rises through zero at 0.58 eV, but with an ε₂ of 15 that is too damped to count as a plasmon. The lowest zero that is sharp, or has little loss, is the plasmon at 12.63 eV.", "Up to 8 eV, the mean ε₂ of the transitions between bands has local peaks of 28 at 1.2 eV and 7.1 at 5.9 eV. For light polarised across c, the ε₂ of the transitions between bands is already over 1 at 0.3 eV, the lowest energy that is looked at, so no onset is given. A clear window, in which it stays under 1 just above the plasmon, is looked for only where the plasmon lies under 5 eV.", "At 633 nm, by axis, ε is 4.4 + 14i across c and 7.2 + 7.1i along c. Depending on the polarisation, it reflects 43% across c and 31% along c, a contrast of 12 points.", "Between 0.5 and 5 eV, a small sphere of it in water absorbs with its most prominent peak at 4.80 eV, where its cross-section for each volume is 54 μm² per μm³ and ε is 0.06 + 6.5i for the polarisation that absorbs most. The sphere's plasmon needs ε₁ near −3.5 and a small ε₂.", "From 5.93 eV to 6.45 eV, ε₁ is negative for one polarisation and positive for another, and that is the widest of several such stretches. But to count as hyperbolic it has to be larger in size than ε₂ in both, and no such range is 0.05 eV wide. Within that stretch it comes nearest at 6.24 eV, where ε is −0.66 + 6.2i across c and 5.2 + 6.7i along c."]}, "run_times": {"this_property": ["r²SCAN single point with independent-particle optics (5 atoms, 800 k-points, 400-point k-mesh for the optics, 69 bands, k·p interpolation between the k-points): 49 s on 4 vCPUs (Intel Xeon)."]}}